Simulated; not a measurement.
{"formula": "K2PaU2Se6", "space_group": "C2/m", "property": "band gap", "method": {"name": "HSE06, without phonons or spin–orbit coupling", "program": "dft", "known_error": "We have no test on such magnets, and in our tests on four magnetic dioxides of actinides HSE06 missed the measured gap by 0.3 eV on average."}, "notes": ["HSE06 with spin–orbit coupling isn't set up here for magnets.", "Spin–orbit coupling, which is left out, splits a partly filled f shell, and may change this gap markedly.", "Coordinates of k are in the reciprocal axes of the conventional cell.", "The remaining notes are on the crystal's structure and ground state.", "Few compounds of Pa have been made, so a missing competing phase is likelier than usual.", "A partly filled 5f shell has several states in r²SCAN, and a calculation can end in one that is up to 0.1 eV per atom above the lowest, with another gap and another ranking of the magnetic orders.", "The ground state's moments on protactinium and uranium are the spins alone, without the orbital moments that spin–orbit coupling brings. The real moments on protactinium and uranium, and their order, may be quite different, or they may vanish.", "r²SCAN puts the filled 5f levels of protactinium and uranium too high and the empty ones too low, so the real gap may be much wider than r²SCAN's.", "The ground state's two gaps alone don't show whether spin–orbit coupling has inverted the bands.", "r²SCAN+rVV10 can choose the wrong magnetic order, or give one to a crystal that really has none."], "caution": "The crystal's structure or ground state is in some doubt; see the notes after the results.", "structure": {"cell": {"a": 7.322, "b": 12.622, "c": 8.088, "beta": 107.56}, "sites": [["K", "4g", 0, 0.1683, 0], ["Pa", "2c", 0, 0, 0.5], ["U", "4h", 0, 0.3343, 0.5], ["Se", "4i", 0.2555, 0, 0.2902], ["Se", "8j", 0.2333, 0.164, 0.709]], "relaxed_in": "r²SCAN+rVV10", "starting_structure": "a calculated one from the Alexandria database"}, "values": {"band_gap_eV": 0.96, "gap_type": "direct", "valence_top_at": "zone-boundary point k = (0, 1, 0)", "conduction_bottom_at": "zone-boundary point k = (0, 1, 0)", "least_direct_gap_eV": 0.96, "band_gap_with_spin_orbit_eV": null}, "ground_state": {"method": "r²SCAN+rVV10", "program": "dft", "energy_above_hull_meV_per_atom": 32, "band_gap_eV": 0.37, "band_gap_with_spin_orbit_eV": 0.18, "magnetic_order": "ferromagnetic", "kind_of_order_is_decided_in_this_method": false}, "notes_on_the_results": {"notes": ["Both edges belong to the majority spin.", "The remaining notes are on the crystal's structure and ground state.", "The magnetic order is undecided, since the lowest states are too close to rank with confidence.", "The gap depends on the order: in r²SCAN+rVV10 and on the same k-points, another state, with opposed spins and no net moment, has a gap that is 0.09 eV wider."]}, "run_times": {"this_property": ["HSE06 single point with band energies, 2 runs (11 atoms, 3×3×3 k-mesh, bands at 7 k-points, spin-polarised): 5.2 to 15 min each on 16 vCPUs.", "PBEsol+U single point, 2 runs (11 atoms, 8 k-points, spin-polarised): 11 to 97 s each on 4 vCPUs (AMD EPYC).", "PBEsol+U search for the lowest filling of the orbitals (11 atoms, 8 k-points, spin-polarised, light settings): 26 s on 4 vCPUs (AMD EPYC).", "Together these used 5.6 vCPU-hours."]}}